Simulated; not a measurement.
{"formula": "SrTa4O11", "space_group": "P6_322", "property": "core-level shift in X-ray photoemission", "of": {"line": "Sr 3d", "reference": "strontium, in space group 225"}, "method": {"name": "r²SCAN without spin–orbit coupling, with a core electron taken out of one atom in a supercell of 96 atoms, and the valence electrons relaxed (ΔSCF). Our own script subtracts the reference crystal's result", "program": "VASP 6.6.1, with our DFT code and pydefect 0.10.1 for a charged supercell's images", "known_error": "In our tests on 16 lines of oxides with a gap, 11 shifts were 0.4 to 1.5 eV above the measured ones, by 1.1 on average, and the others, which were Ti's and those of the narrow-gap Bi₂O₂Se, were up to 0.8 below them."}, "notes": ["The hole leaves the supercell charged. The screening part includes a correction of +0.40 eV for its periodic images, with the electrons' permittivity of 4.7 to 5.0 that our DFT code gives in r²SCAN.", "Counted from the valence band's top, as the known error's measurements of such crystals are too, a shift tells as much of that top as of the atom's charge. Counted from the Fermi level, as most spectra are, the line would lie higher by up to that top's real distance from the conduction band. The top is r²SCAN's, whose error differs between kinds of state, so a small shift between two crystals with unlike tops may be the functional's.", "A positive shift is a higher binding energy than the reference's. The initial-state part is from the level's depth in the ground state, and the screening part is positive where the hole is screened less well than in the reference. Satellites, vibrations and surfaces are left out.", "The level's depth is from the crystal's own cell, and the screening part from two runs of the supercell with the same settings, with the hole and without. There the hole's atom is a species of its own, and the others may have softer PAW files.", "The reference was calculated at its measured structure.", "The remaining notes are on the crystal's structure and ground state.", "In a wide-gap oxide of Ti, V, Nb, Ta, Mo or W, the gap in r²SCAN is typically 0 to 15% below the measured edge of absorption, by our tests.", "With spin–orbit coupling a gap in r²SCAN is usually too narrow, so it needn't be nearer the real one than the gap without."], "structure": {"cell": {"a": 6.263, "c": 12.356}, "sites": [["Sr", "2c", "1/3", "2/3", 0.25], ["Ta", "2d", "1/3", "2/3", 0.75], ["Ta", "6g", 0.6433, 0, 0], ["O", "4f", "1/3", "2/3", 0.0342], ["O", "6g", 0.2448, 0, 0], ["O", "12i", 0.0624, 0.4343, 0.6542]], "relaxed_in": "r²SCAN", "starting_structure": "a measured one from the Crystallography Open Database"}, "values": {"binding_energy_from_the_valence_band_top_eV": 130.4, "binding_energy_shift_eV": -3.8, "initial_state_part_eV": -5.53, "screening_part_eV": 1.73, "counted_from": "the valence band's top", "reference_counted_from": "the Fermi level"}, "ground_state": {"method": "r²SCAN", "program": "our DFT code", "energy_above_hull_meV_per_atom": 0, "magnetic_order": "none"}, "run_times": {"this_property": ["Our DFT code, r²SCAN DFPT permittivity and Born charges with their ground state (32 atoms, 32 k-points, 32-point k-mesh for the field's response in a reduced basis): 1.9 min on 16 vCPUs (AMD EPYC).", "pydefect, image-charge correction: 2 s on 4 vCPUs (AMD EPYC).", "Its runs, timed or not, include those on its reference."]}}